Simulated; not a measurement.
{"formula": "Sr6PN2Cl3", "space_group": "C2/m", "property": "Bader charges", "method": {"name": "r²SCAN+rVV10, with Bader's analysis of the density", "program": "our DFT code", "known_error": "In our tests on over 100 crystals, our DFT code's and VASP's mean charges of an element differed by 0.01 e in the median, and by about 0.3 e at most, in perchlorates, where our DFT code's match a calculation with all the electrons."}, "notes": ["A Bader charge is not an oxidation state: in a salt it's usually smaller, and in an alloy it also counts how the atoms share the space.", "Our own script averages the atoms' charges, and gives any maximum of the density on a bond between two like atoms of a non-metal or metalloid to those atoms.", "The remaining notes are on the crystal's structure and ground state.", "The gap in r²SCAN+rVV10 is typically 20 to 30% too narrow, by our tests."], "structure": {"cell": {"a": 7.006, "b": 12.133, "c": 7.427, "beta": 108.49}, "sites": [["Sr", "4i", 0.2971, 0, 0.8004], ["Sr", "8j", 0.2491, 0.1822, 0.1989], ["P", "2a", 0, 0, 0], ["N", "4g", 0, 0.3331, 0], ["Cl", "2d", 0, 0.5, 0.5], ["Cl", "4h", 0, 0.1633, 0.5]], "relaxed_in": "r²SCAN+rVV10", "starting_structure": "a calculated one from the Alexandria database"}, "values": {"mean_charges_e": {"Sr": 1.44, "P": -2.0, "N": -2.01, "Cl": -0.88}, "mean_basin_volumes_Å3": {"Sr": 19.3, "P": 38.1, "N": 23.2, "Cl": 33.0}}, "ground_state": {"method": "r²SCAN+rVV10", "program": "our DFT code", "energy_above_hull_meV_per_atom": 36, "magnetic_order": "none"}, "run_times": {"this_property": ["Our DFT code, r²SCAN+rVV10 single point with Bader charges (12 atoms, 135 k-points): 5 s on 16 vCPUs (AMD EPYC)."]}}